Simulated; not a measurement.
{"formula": "Pd3Ag2S", "space_group": "P4_132", "property": "surface energy and work function", "of": {"face": "(1 1 1)", "terminations": ["Pd3S, with Ag at 0.21 Å beneath it as cut", "Ag, with 3 Ag at 0.56 Å beneath it as cut"]}, "method": {"name": "r²SCAN on a slab", "program": "dft", "known_error": "In our r²SCAN tests, work functions were 0.2 eV too low on average and up to 0.7 (37 faces of 16 crystals), and five elements' mean surface energies within 21% of measurement; compounds' are untested."}, "notes": ["The surface stress is rough: in our test on one face of a metal, it went from 0.8 to 1.9 N/m with the mesh and the thickness.", "The cut breaks 29.4 Pd–Ag (2.97 to 3.07 Å), 6.5 Pd–Pd (3.00 Å), 6.5 Pd–S (2.30 Å) and 3.3 Ag–Ag (2.75 Å) bonds per nm², for the two new faces together.", "The slab's two sides differ, so its energy and stress are their means, and any pair of numbers is in the order of the terminations.", "The slab is bare and stoichiometric. A learned potential (PET-OMat) chose its cut and starting positions, from which r²SCAN relaxed it, with its middle held. A reconstruction may have been missed, and no other thickness was tried."], "values": {"mean_surface_energy_J_per_m2": 0.94, "work_function_eV": [4.41, 4.43], "mean_tensile_surface_stress_averaged_over_directions_N_per_m": 1.0, "outer_atoms_move_out_from_slab_middle_A": [{"Pd": -0.19, "S": 0.02}, {"Ag": -0.56}]}, "structure": {"cell": {"a": 7.284}, "sites": [["Pd", "12d", 0.125, 0.1946, 0.4446], ["Ag", "8c", 0.0586, 0.0586, 0.0586], ["S", "4a", 0.375, 0.375, 0.375]], "relaxed_in": "r²SCAN", "starting_structure": "a calculated one from the Materials Cloud three-dimensional crystals database, as copied in the data set Massive Atomic Diversity", "slab": {"atoms": 72, "thickness_A": 12.6, "surface_cell": {"a": 10.3, "b": 10.3, "gamma": 60.0}}}, "ground_state": {"method": "r²SCAN", "program": "dft", "energy_above_hull_meV_per_atom": 0, "magnetic_order": "none"}, "notes_on_the_results": {"notes": ["Another cut of this face gives 0.96 J/m², as the mean of its two sides."]}, "run_times": {"this_property": ["The learned potential PET-OMat, first guess at the structure, which DFT may not use (24 atoms): 8 s on 4 vCPUs (Intel Xeon).", "The learned potential PET-OMat, screening and relaxations of candidate slabs, 4 runs: from 84 s (at most 122 atoms, 2 faces) to 2.2 min (at most 112 atoms, 5 faces) on 16 vCPUs, summing to 7.0 min.", "r²SCAN relaxation in a fixed cell, 3 runs (48 atoms, cell with vacuum): from 62 s (20 k-points, 4 steps) to 96 s (20 k-points, 5 steps) on 16 vCPUs (AMD EPYC), summing to 4.0 min.", "r²SCAN single point, 3 runs (48 atoms, cell with vacuum): from 95 s (48 k-points) to 1.8 min (64 k-points) on 16 vCPUs (AMD EPYC), summing to 5.1 min.", "r²SCAN single point, 6 runs: from 3.2 min (24 atoms, 576 k-points) to 8.8 min (24 atoms, 624 k-points) on 4 vCPUs, summing to 33 min.", "r²SCAN relaxation in a fixed cell, 2 runs (cell with vacuum): 85 s (48 atoms, 20 k-points, 4 steps) and 2.9 min (72 atoms, 16 k-points, 5 steps) on 16 vCPUs.", "r²SCAN relaxation in a fixed cell (72 atoms, 16 k-points, cell with vacuum, 4 steps): 6 s on one H100 GPU.", "Together these used 7.6 vCPU-hours and 6 s of an H100.", "These runs were for 6 cuts of its faces together."]}}